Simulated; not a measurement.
{"material": "amorphous Hf₀.₉Sm₀.₁O₁.₉₅ on 4H-SiC", "family": "amorphous insulators on GaN and silicon carbide", "design": {"channel": "4H-SiC", "host": "Hf", "guest": "Sm", "share": 0.1, "nitrogen": 0}, "what": "one cell of amorphous Hf₀.₉Sm₀.₁O₁.₉₅", "formula": "Hf32Sm4O70", "method": "Quenched from the melt with the learned potential PET-MAD, which also gave the vibrations, and relaxed with its cell in r²SCAN (our DFT code). The gap with vibrations is from one snapshot, so its difference from the gap at rest is noisy. A gap is at Γ. It passes over one filled level for every 20 anions, and up to as many empty ones that are spread over fewer than ten atoms. The optical permittivity is from r²SCAN in VASP.", "check_against_measurements": {"summary": "Barriers for holes were compared with 18 photoemission values from three groups, mostly of simple oxides on GaN. A change of insulator within one group's values was 0.63 eV off, against 1.03 eV for predicting no change, but among the metal oxides alone it was hardly better than predicting no change. Barriers for electrons failed the same check (1.6 eV off, no better than no change), and oxynitrides, the interface's own dipole and the other properties are unchecked.", "properties": {"barrier for holes": {"bar": "missed, with an error in a change of 0.63 eV, where 0.5 was allowed and predicting no change gives 1.03", "least_change_taken_as_resolved": "0.65 eV"}}, "failed": {"barrier for electrons": "an error in a change of 1.63 eV, against a bar of 0.50 and 1.60 for predicting no change"}}, "known_limit": "Against 12 measured cases on GaN and SiC, ten of this method's conduction edges were within about 0.8 eV, as often high as low. MgO's was about 3 eV too low, and that of an oxide of Al and Ti 1.5 eV too high. So a change in the barrier for electrons between insulators was no better than predicting none. Where our DFT code holds a lanthanide's 4f shell in the core, it uses pslibrary's PAW files with an added f projector. That projector was set by agreement with VASP, so a repeat in VASP isn't wholly independent.", "caveats": ["The learned potential treated Sm as Y. DFT has Sm with its 4f shell in the core, so the edges leave out any 4f levels.", "By our own rule, a cell is partly crystallised if its cations' strongest Bragg peak is over half a perfect crystal's. Glassy ones have 0.15 to 0.4 of it, and some lie between.", "The hybrid's gaps of these glasses can miss those of real films by about 2 eV either way. Silica's is 9.9 eV against a measured 8.9 (Afanas'ev and Stesmans, 2000), and MgO's barriers on GaN are 2.3 eV for holes and 0.1 for electrons, against a measured 1.2 and 2.8 (Supardan and colleagues, 2019)."], "quench_ps": 14.1, "partly_crystallised": false, "density_g_cm3": 8.987, "optical_permittivity_zz": 4.146, "gap_ev": {"r2scan": 4.671, "hse06": 5.794, "dielectric_dependent_pbe0": 6.475, "dielectric_dependent_pbe0_with_vibrations": 6.261}, "cations": {"Hf": {"anions_around": 6.562, "median_bond_angstrom": 2.114}, "Sm": {"anions_around": 7.0, "median_bond_angstrom": 2.382}}, "largest_force_left_ev_angstrom": 0.016, "structure_from_learned_potential": {"lattice_angstrom": [[11.103, 0.0, 0.0], [0.0, 11.103, 0.0], [0.0, 0.0, 11.103]], "sites_fractional": [["O", 0.4297, 0.4455, 0.6031], ["Hf", 0.2386, 0.4679, 0.4937], ["Hf", 0.6697, 0.1601, 0.4456], ["Sm", 0.2724, 0.3007, 0.2422], ["Hf", 0.0773, 0.6312, 0.7011], ["Hf", 0.2064, 0.8259, 0.8901], ["O", 0.7059, 0.4478, 0.6957], ["O", 0.9007, 0.8327, 0.5055], ["O", 0.0374, 0.9468, 0.3733], ["O", 0.1594, 0.7788, 0.4771], ["O", 0.8873, 0.5373, 0.3753], ["O", 0.7582, 0.5903, 0.8712], ["O", 0.2497, 0.1215, 0.1297], ["Hf", 0.9926, 0.7916, 0.1366], ["O", 0.5572, 0.9209, 0.9934], ["Hf", 0.8895, 0.8794, 0.8164], ["Hf", 0.7109, 0.6498, 0.6928], ["Hf", 0.2305, 0.5491, 0.0046], ["Hf", 0.7248, 0.9613, 0.0657], ["Hf", 0.6713, 0.4276, 0.8792], ["O", 0.4906, 0.1356, 0.4996], ["O", 0.0537, 0.9364, 0.9014], ["O", 0.3136, 0.3096, 0.4367], ["O", 0.6559, 0.3488, 0.4813], ["O", 0.7246, 0.1513, 0.068], ["Hf", 0.8127, 0.9221, 0.3639], ["Hf", 0.1601, 0.0325, 0.2798], ["O", 0.4106, 0.8293, 0.4552], ["O", 0.1298, 0.8127, 0.7019], ["Sm", 0.2769, 0.7255, 0.3037], ["O", 0.1844, 0.329, 0.6207], ["O", 0.737, 0.8146, 0.7497], ["O", 0.4743, 0.3646, 0.2436], ["O", 0.3288, 0.3866, 0.0561], ["O", 0.4894, 0.3891, 0.828], ["Hf", 0.307, 0.8039, 0.6025], ["O", 0.1794, 0.2173, 0.8953], ["Hf", 0.8058, 0.4616, 0.5279], ["Hf", 0.9106, 0.1619, 0.6004], ["O", 0.7042, 0.2192, 0.2788], ["O", 0.6667, 0.6015, 0.5199], ["O", 0.0912, 0.1222, 0.5519], ["O", 0.599, 0.6649, 0.0428], ["Hf", 0.9216, 0.554, 0.94], ["Hf", 0.3606, 0.2701, 0.8977], ["O", 0.8829, 0.6066, 0.115], ["O", 0.0675, 0.1838, 0.2713], ["O", 0.3209, 0.5987, 0.1582], ["O", 0.3542, 0.8086, 0.0133], ["Hf", 0.0732, 0.9372, 0.5568], ["O", 0.2688, 0.6136, 0.6316], ["O", 0.1197, 0.7196, 0.0312], ["O", 0.8414, 0.8215, 0.0296], ["O", 0.0805, 0.5588, 0.5279], ["O", 0.9627, 0.1663, 0.0447], ["O", 0.0926, 0.9417, 0.1337], ["O", 0.0208, 0.4833, 0.7962], ["Hf", 0.7186, 0.6861, 0.1781], ["O", 0.0697, 0.4771, 0.0519], ["Hf", 0.4531, 0.9899, 0.3768], ["Hf", 0.8903, 0.1832, 0.2215], ["O", 0.3757, 0.2018, 0.7209], ["O", 0.9554, 0.2117, 0.7787], ["O", 0.8536, 0.1034, 0.4211], ["Hf", 0.4822, 0.5172, 0.1177], ["O", 0.4612, 0.1678, 0.01], ["O", 0.4143, 0.5835, 0.9448], ["O", 0.8672, 0.762, 0.2859], ["O", 0.9391, 0.985, 0.6755], ["O", 0.9222, 0.3337, 0.5617], ["O", 0.8415, 0.3848, 0.9421], ["Hf", 0.1007, 0.3268, 0.7736], ["Hf", 0.3845, 0.5368, 0.7568], ["Hf", 0.9792, 0.6873, 0.4338], ["O", 0.2748, 0.9989, 0.9332], ["O", 0.3494, 0.5753, 0.4022], ["O", 0.2552, 0.4225, 0.8388], ["O", 0.6762, 0.2502, 0.8357], ["O", 0.2944, 0.0891, 0.387], ["O", 0.5379, 0.6452, 0.7612], ["O", 0.2101, 0.6401, 0.8439], ["O", 0.5026, 0.0753, 0.2172], ["O", 0.9638, 0.7057, 0.8337], ["O", 0.3682, 0.8091, 0.777], ["Hf", 0.3949, 0.9913, 0.0734], ["Hf", 0.5763, 0.2364, 0.1479], ["Hf", 0.1175, 0.0779, 0.9988], ["Sm", 0.5271, 0.4929, 0.4259], ["O", 0.8022, 0.0139, 0.9003], ["O", 0.5953, 0.5809, 0.2558], ["O", 0.2591, 0.9784, 0.596], ["O", 0.6034, 0.3951, 0.0489], ["O", 0.0759, 0.6778, 0.269], ["O", 0.1488, 0.437, 0.3184], ["Hf", 0.2813, 0.1721, 0.5595], ["Hf", 0.4961, 0.7572, 0.9157], ["O", 0.6439, 0.978, 0.4119], ["O", 0.8524, 0.9975, 0.2022], ["Hf", 0.8281, 0.197, 0.914], ["O", 0.8864, 0.6141, 0.616], ["Hf", 0.9999, 0.4884, 0.2281], ["Sm", 0.5594, 0.2831, 0.6659], ["O", 0.331, 0.9137, 0.2386], ["O", 0.8912, 0.3569, 0.2079], ["O", 0.67, 0.8528, 0.2117], ["O", 0.7286, 0.1618, 0.6157]]}, "structure_after_r2scan": {"lattice_angstrom": [[10.855, -0.27, -0.037], [-0.27, 11.307, 0.179], [-0.037, 0.179, 11.199]], "sites_fractional": [["O", 0.4338, 0.4447, 0.6027], ["Hf", 0.2306, 0.4689, 0.491], ["Hf", 0.6717, 0.1584, 0.4474], ["Sm", 0.265, 0.3021, 0.2399], ["Hf", 0.0799, 0.642, 0.6927], ["Hf", 0.2109, 0.8261, 0.893], ["O", 0.7136, 0.4527, 0.6976], ["O", 0.8835, 0.8377, 0.5025], ["O", 0.0601, 0.9294, 0.3838], ["O", 0.1312, 0.7612, 0.5164], ["O", 0.8847, 0.5375, 0.3774], ["O", 0.7567, 0.5807, 0.8742], ["O", 0.242, 0.1246, 0.1201], ["Hf", 0.9975, 0.7862, 0.1337], ["O", 0.5618, 0.9307, 0.9903], ["Hf", 0.8795, 0.8751, 0.8325], ["Hf", 0.7131, 0.6453, 0.6946], ["Hf", 0.2362, 0.544, 0.9938], ["Hf", 0.7244, 0.967, 0.0733], ["Hf", 0.6769, 0.4157, 0.8788], ["O", 0.4878, 0.1398, 0.4974], ["O", 0.0505, 0.9254, 0.9096], ["O", 0.3166, 0.319, 0.4367], ["O", 0.6768, 0.3456, 0.4849], ["O", 0.7265, 0.1542, 0.0715], ["Hf", 0.7956, 0.92, 0.3635], ["Hf", 0.157, 0.0321, 0.2743], ["O", 0.3994, 0.8309, 0.4472], ["O", 0.1408, 0.825, 0.7134], ["Sm", 0.2871, 0.7202, 0.281], ["O", 0.1857, 0.327, 0.6178], ["O", 0.7112, 0.8023, 0.7889], ["O", 0.4784, 0.36, 0.2362], ["O", 0.3324, 0.3856, 0.0437], ["O", 0.4906, 0.3862, 0.8275], ["Hf", 0.3097, 0.8073, 0.6048], ["O", 0.1698, 0.2185, 0.8841], ["Hf", 0.8234, 0.4601, 0.5396], ["Hf", 0.9078, 0.1497, 0.6103], ["O", 0.7047, 0.2198, 0.2806], ["O", 0.6768, 0.596, 0.5228], ["O", 0.0896, 0.1165, 0.559], ["O", 0.6023, 0.6738, 0.0363], ["Hf", 0.9278, 0.5527, 0.9377], ["Hf", 0.3532, 0.2693, 0.8962], ["O", 0.886, 0.612, 0.1112], ["O", 0.0658, 0.1802, 0.2792], ["O", 0.3288, 0.5835, 0.1504], ["O", 0.3661, 0.8102, 0.0072], ["Hf", 0.0686, 0.9337, 0.5657], ["O", 0.2711, 0.6164, 0.6323], ["O", 0.1332, 0.7229, 0.0405], ["O", 0.8339, 0.8246, 0.0404], ["O", 0.0684, 0.5414, 0.5334], ["O", 0.9686, 0.1689, 0.0499], ["O", 0.0786, 0.9455, 0.1347], ["O", 0.0192, 0.4901, 0.7901], ["Hf", 0.7216, 0.6942, 0.1713], ["O", 0.0703, 0.4837, 0.0555], ["Hf", 0.4409, 0.9958, 0.3749], ["Hf", 0.8911, 0.1872, 0.2197], ["O", 0.368, 0.1996, 0.7187], ["O", 0.9561, 0.1954, 0.785], ["O", 0.8516, 0.0956, 0.4301], ["Hf", 0.4918, 0.5163, 0.1041], ["O", 0.4613, 0.1718, 0.0063], ["O", 0.422, 0.5866, 0.9322], ["O", 0.8679, 0.7681, 0.2852], ["O", 0.9301, 0.9736, 0.6839], ["O", 0.9286, 0.3275, 0.5954], ["O", 0.8516, 0.3796, 0.9391], ["Hf", 0.0884, 0.3333, 0.7608], ["Hf", 0.39, 0.5302, 0.7475], ["Hf", 0.97, 0.6964, 0.4355], ["O", 0.2745, 0.0014, 0.9321], ["O", 0.3502, 0.5779, 0.4028], ["O", 0.2498, 0.4247, 0.8329], ["O", 0.679, 0.2442, 0.835], ["O", 0.2939, 0.1064, 0.3727], ["O", 0.5343, 0.6504, 0.7425], ["O", 0.204, 0.646, 0.8453], ["O", 0.5047, 0.0733, 0.2125], ["O", 0.9597, 0.7081, 0.8348], ["O", 0.3792, 0.8215, 0.7727], ["Hf", 0.4, 0.9923, 0.0665], ["Hf", 0.5767, 0.2372, 0.148], ["Hf", 0.1138, 0.0765, 0.9917], ["Sm", 0.5312, 0.4832, 0.4194], ["O", 0.8066, 0.0146, 0.9107], ["O", 0.5981, 0.5799, 0.2456], ["O", 0.2653, 0.9778, 0.5756], ["O", 0.6124, 0.396, 0.0475], ["O", 0.077, 0.6818, 0.275], ["O", 0.1427, 0.4399, 0.3214], ["Hf", 0.2796, 0.1758, 0.5545], ["Hf", 0.5121, 0.7648, 0.899], ["O", 0.6297, 0.981, 0.4114], ["O", 0.8466, 0.0064, 0.2125], ["Hf", 0.8317, 0.196, 0.9185], ["O", 0.893, 0.6311, 0.6154], ["Hf", 0.9958, 0.4966, 0.2318], ["Sm", 0.5607, 0.2757, 0.6653], ["O", 0.3237, 0.9219, 0.233], ["O", 0.8936, 0.3591, 0.2067], ["O", 0.6641, 0.8509, 0.218], ["O", 0.7249, 0.1504, 0.6193]]}, "run_times": ["r²SCAN and HSE06 on the channel's crystal in our DFT code (8 atoms): 8 s on 16 vCPUs (Intel Xeon).", "melt, quench and vibrations of the glass with PET-MAD, 6 runs (106 atoms): 2,158 to 2,263 s each on 4 vCPUs (AMD EPYC).", "r²SCAN relaxation of the glass in our DFT code, 6 runs (106 atoms): 263 to 581 s each on 16 vCPUs (Intel Xeon).", "levels of the glass in our DFT code, once with HSE06 and twice with dielectric-dependent PBE0, 6 runs (106 atoms): 691 to 991 s each on 16 vCPUs (Intel Xeon).", "melt and quench of the insulator on the channel with PET-MAD, 10 runs (286 atoms): 1,383 to 1,623 s each on 16 vCPUs (AMD EPYC).", "r²SCAN relaxation of the stack in our DFT code, 10 runs (382 atoms): 334 to 851 s each on 16 vCPUs (Intel Xeon)."]}